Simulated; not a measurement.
{"formula": "Mg3Pt2Ag", "space_group": "Cmmm", "property": "plasma frequency and Fermi velocity", "method": {"name": "r²SCAN", "program": "The DFT code and BoltzTraP2 26.3.1", "known_error": "In our tests on 28 metals, its plasma frequencies missed the measured ones by 13% in the median and were mostly too high, most of all in the magnets Fe and FeSn, at 1.7 and 2.6 times the measured."}, "notes": ["BoltzTraP2 interpolated the bands from 342 irreducible k-points. The sums over the Fermi surface are at 300 K, without spin–orbit coupling. The plasma frequency is Drude's, unscreened. All electrons are taken to have one mean free path λ, which isn't calculated. Correlations that make electrons heavier are left out."], "structure": {"cell": {"a": 4.634, "b": 14.046, "c": 3}, "sites": [["Mg", "2a", 0, 0, 0], ["Mg", "4i", 0, 0.3224, 0], ["Pt", "4j", 0, 0.1584, 0.5], ["Ag", "2c", 0.5, 0, 0.5]], "relaxed_in": "r²SCAN", "starting_structure": "a calculated one from the Alexandria database"}, "values": {"plasma_frequency_eV": 6.71, "rms_fermi_velocity_1e5_m_per_s": 10.1, "resistivity_times_mean_free_path_1e-16_ohm_m2": 11.7, "lowest_plasma_frequency_eV": 5.16, "highest_plasma_frequency_eV": 7.54, "resistivity_times_mean_free_path_along_best_axis_1e-16_ohm_m2": 9.49, "resistivity_times_mean_free_path_along_worst_axis_1e-16_ohm_m2": 18.1}, "ground_state": {"method": "r²SCAN", "program": "dft", "energy_above_hull_meV_per_atom": 14, "magnetic_order": "none"}, "notes_on_the_results": {"notes": ["The plasma frequency is 7.54 eV along a, 7.18 along b and 5.16 along c, with a root mean square of 6.71. On their own k-mesh, these sums have 0.27 states per eV and atom at the Fermi level.", "The resistivity times λ is 9.49 × 10⁻¹⁶ Ω m² along a, 10.5 along b and 18.1 along c, with a harmonic mean of 11.7."]}, "run_times": {"this_property": ["r²SCAN single point with band energies, 2 runs (6 atoms, 432 k-points): 13 s (bands at 140 k-points) and 16 s (bands at 320 k-points) on 4 vCPUs (AMD EPYC).", "r²SCAN single point with band energies (6 atoms, 432 k-points, bands at 342 k-points): 8 s on 16 vCPUs (AMD EPYC).", "BoltzTraP2, band interpolation and Boltzmann transport, 2 runs (6 atoms, 4 bands): 8 s (140 irreducible k-points) and 9 s (342 irreducible k-points) on 4 vCPUs (AMD EPYC).", "Together these used 5.2 vCPU-minutes."]}}